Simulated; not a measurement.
{"formula": "Sr2Ni2Zn", "space_group": "C2/c", "property": "plasma frequency and Fermi velocity", "method": {"name": "r²SCAN", "program": "The DFT code and BoltzTraP2 26.3.1", "known_error": "In our tests on 28 metals, its plasma frequencies missed the measured ones by 13% in the median and were mostly too high, most of all in the magnets Fe and FeSn, at 1.7 and 2.6 times the measured."}, "notes": ["BoltzTraP2 interpolated the bands from 1944 irreducible k-points. The sums over the Fermi surface are at 300 K, without spin–orbit coupling. The plasma frequency is Drude's, unscreened. All electrons are taken to have one mean free path λ, which isn't calculated. Correlations that make electrons heavier are left out."], "caution": "The crystal's structure or ground state is in some doubt; see the notes after the results.", "values": {"plasma_frequency_eV": 3.09, "rms_fermi_velocity_1e5_m_per_s": 4.11, "resistivity_times_mean_free_path_1e-16_ohm_m2": 22.2, "lowest_plasma_frequency_eV": 2.76, "highest_plasma_frequency_eV": 3.63, "resistivity_times_mean_free_path_along_best_axis_1e-16_ohm_m2": 17.0, "resistivity_times_mean_free_path_along_worst_axis_1e-16_ohm_m2": 27.1}, "structure": {"cell": {"a": 9.851, "b": 5.787, "c": 8.064, "beta": 102.12}, "sites": [["Sr", "8f", 0.1546, 0.1169, 0.1532], ["Ni", "8f", 0.1068, 0.3914, 0.5045], ["Zn", "4e", 0, 0.6048, 0.25]], "relaxed_in": "r²SCAN", "starting_structure": "a calculated one from the Alexandria database"}, "ground_state": {"method": "r²SCAN", "program": "dft", "energy_above_hull_meV_per_atom": 83, "magnetic_order": "none"}, "notes_on_the_results": {"notes": ["The plasma frequency is 3.63 eV at 21° from c, 2.78 along b and 2.76 at 11° from [101], with a root mean square of 3.09. On their own k-mesh, these sums have 0.49 states per eV and atom at the Fermi level.", "The resistivity times λ is 17.0 × 10⁻¹⁶ Ω m² at 22° from [10−1], 25.4 along b and 27.1 at 10° from [101], with a harmonic mean of 22.2.", "The remaining notes are on the crystal's structure and ground state.", "Another structure of this formula, one from Alexandria in space group R-3m, lies 81 meV per atom below the crystal."]}, "run_times": {"this_property": ["r²SCAN single point with band energies, 8 runs (10 atoms, 196 k-points): from 11 s (bands at 277 k-points) to 63 s (bands at 972 k-points) on 16 vCPUs (Intel Xeon), summing to 3.6 min.", "BoltzTraP2, band interpolation and Boltzmann transport, 4 runs (10 atoms, 5 bands): from 3 s (93 irreducible k-points) to 19 s (1,944 irreducible k-points) on 4 vCPUs (AMD EPYC), summing to 30 s.", "Together these used 60 vCPU-minutes."]}}